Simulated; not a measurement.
{"formula": "Ba3Y2WO9", "space_group": "Immm", "property": "band gap", "method": {"name": "HSE06, without phonons or spin–orbit coupling, but for the values that name the coupling", "program": "dft", "known_error": "In our tests on 25 oxides of early transition metals to which it gave 2 to 4 eV, HSE06 missed the measured gap, mostly an edge of absorption, by 0.4 eV on average, and was usually too wide."}, "notes": ["HSE06's band edges were sought on its k-mesh, at points where the ground state's bands lie at or near their edges, and where its own levels pointed to a narrower gap. So a place that symmetry doesn't fix is usually taken from those bands, and is only rough.", "The change that spin–orbit coupling makes to the gap is from HSE06 made self-consistent with it.", "Coordinates of k are in the reciprocal axes of the conventional cell."], "values": {"band_gap_eV": 3.52, "gap_type": "indirect, but nearly direct", "valence_top_at": "near k = (0.36, 0, 1)", "conduction_bottom_at": "zone-boundary point k = (0, 0, 1)", "least_direct_gap_eV": 3.54, "least_direct_gap_at": "zone-boundary point k = (0, 0, 1)", "band_gap_with_spin_orbit_eV": 3.48, "least_direct_gap_with_spin_orbit_eV": 3.49}, "structure": {"cell": {"a": 6.032, "b": 8.546, "c": 18.089}, "sites": [["Ba", "4g", 0, 0.2364, 0], ["Ba", "8l", 0, 0.2596, 0.3387], ["Y", "2b", 0, 0.5, 0.5], ["Y", "2c", 0.5, 0.5, 0], ["Y", "4i", 0, 0, 0.172], ["W", "4j", 0.5, 0, 0.3348], ["O", "4h", 0, 0.2464, 0.5], ["O", "8l", 0, 0.2731, 0.1695], ["O", "8m", 0.2497, 0, 0.0897], ["O", "8m", 0.2705, 0, 0.2608], ["O", "8m", 0.2749, 0, 0.4106]], "relaxed_in": "r²SCAN", "starting_structure": "a calculated one from the Materials Project"}, "ground_state": {"method": "r²SCAN", "program": "dft", "energy_above_hull_meV_per_atom": 13, "band_gap_eV": 2.42, "band_gap_with_spin_orbit_eV": 2.38, "magnetic_order": "none"}, "notes_on_the_results": {"notes": ["The remaining notes are on the crystal's structure and ground state.", "The crystal lies 13 meV per atom above another structure of this formula, one built by analogy with a form of Ba₃Lu₂MoO₉, in space group P-3m1."]}, "run_times": {"this_property": ["HSE06 single point with band energies, 2 runs (30 atoms): 19 s (9 k-points, bands at 2 k-points) and 76 s (32 k-points, bands at 4 k-points) on 16 vCPUs.", "HSE06+SOC single point with band energies (30 atoms, 9 k-points, bands at 2 k-points): 1.7 min on 32 vCPUs (Intel Xeon).", "Together these used 79 vCPU-minutes."]}}